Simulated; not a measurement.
{"formula": "Nb2Ru5GaB2", "space_group": "P4/mbm", "property": "Mössbauer parameters", "of": {"nucleus": "99Ru"}, "method": {"name": "r²SCAN", "program": "dft", "known_error": "In our tests its isomer shifts missed 11 measured ones by 0.06 mm/s on average, of a range of 1.9."}, "notes": ["The parameters are for atoms at rest. Velocities are for the γ ray of 89.4 keV. The coupling is eQVzz, for the excited level's tabulated quadrupole moment Q of +231 mb (Stone, IAEA, INDC(NDS)-0833, 2021). A site's number counts its element's sites in the structure's order.", "The isomer shift is against Ru metal, from the density at the nucleus by a straight line that is fitted to the measured shifts of 11 sites. Four of those are complex ions, which we calculated in salts of our own choice. We haven't compared this nucleus's calculated couplings with measured ones.", "Where the asymmetry is near 1, the signs and Vzz's axis say little."], "structure": {"cell": {"a": 9.249, "c": 2.984}, "sites": [["Nb", "4g", 0.1762, 0.6762, 0], ["Ru", "2c", 0, 0.5, 0.5], ["Ru", "8j", 0.0695, 0.2153, 0.5], ["Ga", "2a", 0, 0, 0], ["B", "4g", 0.375, 0.875, 0]], "relaxed_in": "r²SCAN", "starting_structure": "a calculated one from the Alexandria database"}, "values": {"sites": {"Ru1": {"isomer_shift_mm_per_s": -0.08, "quadrupole_coupling_mm_per_s": 0.35, "Vzz_1e21_V_per_m2": 4.57, "asymmetry": 0.89, "Vzz_axis": "along c"}, "Ru2": {"isomer_shift_mm_per_s": -0.26, "quadrupole_coupling_mm_per_s": -0.17, "Vzz_1e21_V_per_m2": -2.18, "asymmetry": 0.51, "Vzz_axis": "at right angles to c"}}, "mean_isomer_shift_mm_per_s": -0.22}, "ground_state": {"method": "r²SCAN", "program": "dft", "energy_above_hull_meV_per_atom": 0, "magnetic_order": "none"}, "notes_on_the_results": {"notes": ["At Ru2, a coarser mesh of k-points changes the quadrupole coupling by 0.02 mm/s.", "By Löwdin's projections, Ru1's d orbitals hold 7.21 electrons, and dxy + dx²−y² − (dxz + dyz)/2 − dz² is +0.06, with z along the axis of Vzz; Ru2's d orbitals hold 7.31 electrons, and dxy + dx²−y² − (dxz + dyz)/2 − dz² is −0.01, with z along the axis of Vzz. These counts move charge from anions to cations, so they compare only between sites with like neighbours, and to about 0.03 electron. A positive imbalance makes Vzz more positive, but uneven p orbitals, which aren't counted, often outweigh it."]}, "run_times": {"this_property": ["r²SCAN single point with electric field gradients, 2 runs (20 atoms): 8 s (352 k-points) and 15 s (700 k-points) on 16 vCPUs (AMD EPYC).", "r²SCAN single point (20 atoms, 352 k-points): 15 s on 16 vCPUs (AMD EPYC).", "Together these used 10 vCPU-minutes."]}}